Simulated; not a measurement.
{"formula": "Ti4C2BiSb", "space_group": "P-6m2", "property": "orbital make-up of the electronic states", "method": {"name": "r²SCAN, with Löwdin's projections of the states", "program": "our DFT code", "known_error": "In our tests on 61 crystals, our DFT code and VASP agreed within 0.05 eV on a centre and 1 point on a share nine times in ten, but another choice of orbitals often changes a share by 10 to 60% of itself, and typically moves a centre by 0.1 eV, or by 0.3 for an early metal's d and 0.7 for a metal's p."}, "notes": ["Our DFT code projects the states on free atoms' orbitals, made orthogonal by Löwdin's method, and our own script averages over energy, so counts and shares are approximate.", "A shell's centre is the mean energy of the middle 80% of its filled states, over all its element's atoms, and its marks are the means around their 10% and 90% points. Its count includes its share of the bonds, so a formally empty shell has one too.", "Energies are from the Fermi level, and states are counted down to −17 eV. A shell may have gaps between its marks, so its centre is a mean and needn't be a level. Weight in a distant band can pull a mark far out, and the centre too.", "Densities of states are of both spins, and are converged to about 5%, except beside narrow peaks and in dips. Those at the Fermi level are averaged over about 0.1 eV, so beside a steep edge they take in its tail.", "The rest of the states lies in shells that aren't named, such as most elements' outer s, or in no orbital, as between the atoms. Most metals' empty p shells aren't projected on, so their neighbours' counts and shares take in part of that weight.", "These states are calculated without spin–orbit coupling, which would split Bi 6p and Sb 5p."], "values": {"filled_shells": {"Ti 3d": {"electrons_per_atom": 2.9, "centre_eV": -2.54, "lower_mark_eV": null, "upper_mark_eV": -0.3}, "C 2p": {"electrons_per_atom": 3.4, "centre_eV": -3.63, "lower_mark_eV": -5.1, "upper_mark_eV": -2.7}, "Bi 6s": {"electrons_per_atom": 1.8, "centre_eV": -11.84, "lower_mark_eV": -14.0, "upper_mark_eV": -6.9}, "Bi 6p": {"electrons_per_atom": 3.5, "centre_eV": -3.91, "lower_mark_eV": null, "upper_mark_eV": -1.3}, "Sb 5s": {"electrons_per_atom": 1.6, "centre_eV": -10.02, "lower_mark_eV": -12.4, "upper_mark_eV": -5.5}, "Sb 5p": {"electrons_per_atom": 3.6, "centre_eV": -3.79, "lower_mark_eV": null, "upper_mark_eV": -1.2}}, "states_at_the_fermi_level_per_eV_per_atom": 0.7, "mean_states_per_eV_per_atom_in_ranges_from_the_fermi_level": {"−1.5 to 0 eV": 0.43, "−0.3 to 0 eV": 0.58, "0 to 0.3 eV": 0.73, "0 to 1.5 eV": 0.79}, "shares_at_the_fermi_level_percent": {"Ti 3d": 78, "Sb 5p": 10, "Bi 6p": 7, "C 2p": 2, "the rest": 3}, "states_at_the_fermi_level_per_eV_per_atom_of_its_element": {"Ti 3d": 1.08, "C 2p": 0.061, "Bi 6s": 0.027, "Bi 6p": 0.37, "Sb 5s": 0.015, "Sb 5p": 0.56}}, "structure": {"cell": {"a": 3.265, "c": 13.349}, "sites": [["Ti", "2g", 0, 0, 0.3363], ["Ti", "2h", "1/3", "2/3", 0.1772], ["C", "2i", "2/3", "1/3", 0.2549], ["Bi", "1a", 0, 0, 0], ["Sb", "1d", "1/3", "2/3", 0.5]], "relaxed_in": "r²SCAN", "starting_structure": "a calculated one from the Open Quantum Materials Database"}, "ground_state": {"method": "r²SCAN", "program": "our DFT code", "energy_above_hull_meV_per_atom": 47, "magnetic_order": "none"}, "notes_on_the_results": {"notes": ["Part of Ti 3d lies far down, among the s bands, which pull its lower mark down to −6.8 eV, so that isn't given as a value.", "Part of Bi 6p lies far down, among the s bands, which pull its lower mark down to −7.7 eV, so that isn't given as a value.", "Part of Sb 5p lies far down, among the s bands, which pull its lower mark down to −7.4 eV, so that isn't given as a value.", "Within 1.5 eV of the Fermi level the density of states, per eV and atom and averaged over about 0.1 eV, is highest (1.06) at +1.45 eV. Within 1.5 eV of the Fermi level it is lowest (0.27) at −1.10 eV."]}, "run_times": {"this_property": ["Our DFT code, r²SCAN single point with density of states (8 atoms, 507 k-points, 2,645-point k-mesh for the density of states): 58 s on 4 vCPUs (AMD EPYC)."]}}